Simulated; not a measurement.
{"formula": "HfZr2Ni", "space_group": "Cmcm", "property": "optical response and colour of a metal", "method": {"name": "r²SCAN", "program": "dft", "known_error": "In our tests on 21 metals, its reflectance near 633 nm missed the measured one by 4 percentage points in the median, but by 19 to 28 in copper, TiN and AuAl₂, and in an earlier test by 38 in VN."}, "notes": ["The spectrum is that of independent particles, without local fields or spin–orbit coupling. The free electrons' damping isn't calculated, but taken as 0.1 eV. The transitions between bands are smeared by 0.1 eV, and their lifetimes, which would smooth peaks and dips, are left out.", "A reflectance is a flat surface's at normal incidence, and the colour is that of its mirror reflection in daylight. They and ε are means over polarisations. The film is free-standing and has that mean ε, and the sunlight is AM1.5G. The sphere is far smaller than the wavelength, and a value for a range is a mean over photon energy.", "The lowest plasmon is taken as the first energy at which ε₁ rises through zero with an ε₂ under 2, or under 5 if that zero is sharp. The strongest peak of energy loss can lie far higher. Over 8 eV ε₁ often grazes zero, so the plasmon can be many eV wide, and another zero could have counted. Its energy hasn't been tested against measurement."], "structure": {"cell": {"a": 3.213, "b": 10.647, "c": 9.18}, "sites": [["Hf", "4c", 0, 0.0806, 0.25], ["Zr", "8f", 0, 0.3679, 0.0523], ["Ni", "4c", 0, 0.773, 0.25]], "relaxed_in": "r²SCAN", "starting_structure": "a calculated one from the Alexandria database"}, "values": {"unscreened_plasma_energy_of_free_electrons_eV": 2.69, "least_unscreened_plasma_energy_over_polarisations_eV": 2.38, "polarisation_of_plasmon_and_onset": "along a", "lowest_plasmon_eV": 16.26, "interband_onset_eV": null, "reflectance_percent": {"450 nm": 55, "550 nm": 58, "633 nm": 60, "650 nm": 61}, "permittivity_at_633_nm": {"ε1": -4.5, "ε2": 24}, "interband_ε2": {"0.5 eV": 66, "0.75 eV": 56, "1 eV": 48, "1.25 eV": 43, "1.5 eV": 36, "2 eV": 23, "3 eV": 15, "5 eV": 8.9}, "plasmonic_quality_−ε1/ε2_at_633_nm": 0.19, "colour_CIELAB": {"L*": 81, "a*": -1, "b*": 2, "C*": 2}, "sunlight_absorbed_by_an_opaque_piece_percent": 39, "daylight_through_a_10_nm_film_percent": 19, "width_of_hyperbolic_range_eV": 0.0, "absorption_of_a_small_sphere_in_water_um2_per_um3": {"400 to 700 nm": 14, "700 to 1350 nm": 3.7}, "mean_interband_ε2_from_800_to_2500_nm": 49}, "ground_state": {"method": "r²SCAN", "program": "dft", "energy_above_hull_meV_per_atom": 21, "magnetic_order": "none"}, "notes_on_the_results": {"notes": ["The free electrons' plasma energy is 2.69 eV (3.1 along a, 2.4 along b and 2.6 along c). The plasmon is given for light polarised along a, where the crystal conducts best. That polarisation's ε₁ first rises through zero at 0.54 eV, but with an ε₂ of 52 that is too damped to count as a plasmon. The lowest zero that is sharp, or has little loss, is the plasmon at 16.26 eV.", "For light polarised along a, the ε₂ of the transitions between bands is already over 1 at 0.3 eV, the lowest energy that is looked at, so no onset is given. A clear window, in which it stays under 1 just above the plasmon, is looked for only where the plasmon lies under 5 eV.", "At 633 nm, depending on the polarisation, it reflects 61% along a, 57% along b and 62% along c, a contrast of 5 points.", "The absorption of a small sphere of it in water has no strong, clear peak between 0.5 and 5 eV, but rises to 60 μm² per μm³ by 5 eV. The sphere's plasmon needs ε₁ near −3.5 and a small ε₂.", "From 1.04 eV to 1.59 eV, ε₁ is negative for one polarisation and positive for another, and that is the widest of several such stretches. But to count as hyperbolic it has to be larger in size than ε₂ in both, and no such range is 0.05 eV wide. Within that stretch it comes nearest at 1.40 eV, where ε is 5.5 + 43i along a, −5.1 + 39i along b and −2.9 + 36i along c."]}, "run_times": {"this_property": ["r²SCAN single point with independent-particle optics (8 atoms, 432 k-points, 216-point k-mesh for the optics, 155 bands, k·p interpolation between the k-points): 2.2 min on 4 vCPUs (AMD EPYC)."]}}